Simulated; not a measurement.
{"formula": "InSe3", "space_group": "P1", "property": "point defect", "of": {"defect": "S on Se's site", "site": ["Se", "1a", 0.5559, 0.9015, 0.8641]}, "method": {"name": "r²SCAN+rVV10 supercell at one k-point, searched from several starting structures in PBEsol, corrected for its size, and set against HSE06's band edges", "program": "VASP 6.6.1, with our DFT code for the band edges and the permittivity, and pydefect 0.10.1 for the correction", "known_error": "This sort of defect wasn't checked systematically, but donors' levels deeper than 0.1 eV were 0.4 eV from measured ones on average, and anion vacancies' 0.6 eV, and localised holes were up to 0.8 eV too deep; formation energies were 0.5 eV off for Schottky and Frenkel pairs, nearly all in halides, and a like calculation of neutral oxygen vacancies was 0.8 eV off."}, "caution": "Some of these results are doubtful; see the notes after them.", "values": {"host_band_gap_eV": 1.4, "stable_charges": [1, 0, -2], "further_charges_may_be_stable": true, "transition_levels": [{"charges": "+1/0", "above_valence_band_eV": 0.08, "below_conduction_band_eV": 1.32}, {"charges": "0/-2", "above_valence_band_eV": 1.39, "below_conduction_band_eV": 0.01}], "formation_energy_with_fermi_level_at_valence_band_top_eV": {"+1": 0.06, "0": 0.13, "-2": 2.91}, "formation_energy_with_fermi_level_in_mid_gap_eV": 0.13, "growth_for_these_energies": {"favours_the_defect": "most", "chemical_potentials_from_elements_at_0_K_eV": {"S": -0.16, "Se": 0.0}, "in_equilibrium_with": ["the phases into which the crystal would decompose, in its place", "solid In₂Se₃ (structure by analogy)", "solid In₂S₃ from the Materials Project"]}, "unpaired_electrons": {"+1": 1, "0": 0, "-2": 0}}, "structure": {"cell": {"a": 4.102, "b": 7.622, "c": 8.078, "alpha": 67.22, "beta": 84, "gamma": 81}, "sites": [["In", "1a", 0, 0, 0], ["In", "1a", 0.4339, 0.4613, 0.7293], ["Se", "1a", 0.2597, 0.8247, 0.5396], ["Se", "1a", 0.4144, 0.5359, 0.2465], ["Se", "1a", 0.4706, 0.2672, 0.5252], ["Se", "1a", 0.5559, 0.9015, 0.8641], ["Se", "1a", 0.9059, 0.3609, 0.9621], ["Se", "1a", 0.9793, 0.7258, 0.347]], "relaxed_in": "r²SCAN+rVV10", "starting_structure": "a calculated one from the Alexandria database"}, "ground_state": {"method": "r²SCAN+rVV10", "program": "our DFT code", "energy_above_hull_meV_per_atom": 85, "magnetic_order": "none"}, "notes_on_the_results": {"notes": ["Charges from +2 to −2 were calculated, in a supercell of 48 atoms whose images lie 10.9 Å apart. There, at one mean-value k-point, away from Γ, VASP relaxed 18 defect structures with PBEsol, and then, with r²SCAN+rVV10, the best at each charge that the defect held. A relaxation stops, often at its first step in the second functional, once it is predicted to gain under 4 meV more in the first or 8 meV in the second, and that gain is counted. One that runs out of steps may have up to 50 meV left. The size correction (after Kumagai and Oba) uses a static permittivity of 8.7 to 19.7 by axis. Of three sites it is on the one that is lowest at a charge of 0, by 0.02 and 0.16 eV in PBEsol. Its other charges were started only there, and on another site its levels may differ. Of the six sites that Se has, only three were calculated.", "Aligned by the mean electrostatic potential, HSE06's valence-band top lies 0.29 eV below r²SCAN+rVV10's, and its conduction-band bottom 0.21 eV above r²SCAN+rVV10's, whose gap is 0.90 eV with the supercell's settings. Unless it is said below, a deep level stays put while those edges move, so its depth changes by that edge's shift.", "At the level (+1/0) the hole is localised on a pair of Se that were 4.11 Å apart. Its energy is taken from the orbital that it empties, in the distorted cell with that orbital filled, since r²SCAN would spread it out, and moves with the valence-band top from r²SCAN to HSE06. In our tests holes that spread this far over their neighbours came out 0.2 to 0.3 eV too deep in a cell of the usual size. The level (0/−2) is where those two charges cross, but the charge −1 may be stable between them, since its hole might trap itself in so polar a crystal, and no distortion that would trap it was calculated. The charge of 0 may not be stable at all, since the state at a charge of −1 may lie lower.", "At a charge of 0, it has 2 In at 2.45 Å and 1 Se at 3.02 Å, where Se had 2 In at 2.56 Å and 1 Se at 3.06 Å. At a charge of −2, it has 2 In at 2.41 to 2.57 Å and 1 Se at 2.93 Å, where Se had 2 In at 2.56 Å and 1 Se at 3.06 Å, and lies 0.3 Å off the site. At a charge of +1 the defect has the localised hole. It is shared by two Se, which close from 4.11 to 3.63 Å and hold 31% and 23% of its orbital.", "These energies put the crystal 85 meV per atom above its competing phases of other formulas, so it is taken as level with them, which narrows the chemical potentials' range or fixes them.", "These further numbers aren't settled. The distortion that traps the hole costs 0.28 eV, so that its light would peak at 1.05 eV. With a calculated band mass of 1.4 free-electron masses, a hydrogen-like model would bind the hole at a charge of −1 by roughly 0.41 eV, though it doesn't hold for so tight an orbit.", "No growth is in equilibrium with so unstable a crystal. Its own atoms' chemical potentials are on average 0.08 eV higher than those that are used, and one element's may be many times that, which would shift the formation energies, but not the levels.", "The level (0/−2) lies inside r²SCAN's own conduction band, and would leave the gap if it moved with that edge to HSE06's. At a charge of +1 the hole is no deeper than so loose a carrier can come out too deep, so it may not be localised at all. The level (+1/0) lies so near the valence-band top that the charge +1 may not be stable. The level (0/−2) lies so near the conduction-band bottom that the charge −2 may not be stable. An electron that might trap itself beside it wasn't sought. Only the nearest neighbours are listed, so longer bonds may be left out.", "The remaining notes are on the crystal's structure and ground state.", "Another structure of this formula, one from Alexandria in space group P1 too but with its atoms arranged differently, lies 22 meV per atom below the crystal.", "At its size, the gap in r²SCAN+rVV10 is typically 20 to 40% too narrow, by our tests, and can be under half the real one."]}, "run_times": {"this_property": ["Our DFT code, r²SCAN single point (8 atoms, 48 k-points): 16 s on 4 vCPUs (AMD EPYC).", "Our DFT code, r²SCAN single point (8 atoms, 180 k-points): 14 s on 16 vCPUs (AMD EPYC).", "Our DFT code, r²SCAN single point with band energies (8 atoms, 96 k-points, bands at 298 k-points): 22 s on 16 vCPUs (AMD EPYC).", "Our DFT code, r²SCAN single point with band energies (8 atoms, 96 k-points, bands at 22 k-points): 32 s on 4 vCPUs (AMD EPYC).", "Our DFT code, HSE06 single point with band energies (8 atoms, 72 k-points, bands at 5 k-points): 6.3 min on 16 vCPUs (Intel Xeon).", "Our DFT code, r²SCAN single point with band energies (8 atoms, 96 k-points, bands at 4 k-points): 28 s on 4 vCPUs (Intel Xeon).", "Our DFT code, r²SCAN DFPT Γ-point phonons, permittivity and Born charges with their ground state (8 atoms, 96 k-points, further k-points of its own for the field's response): 4.1 min on 16 vCPUs (Intel Xeon).", "pydefect, finite-size charge corrections, 21 runs: 2 to 4 s each on 4 vCPUs (Intel Xeon), summing to 48 s.", "Its runs, timed or not, include those on the perfect crystal, and any on an element, but not those behind its hull of competing phases."]}}